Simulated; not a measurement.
{"formula": "V2W3Cr", "space_group": "Cmmm", "property": "relaxed structure and formation energy", "method": {"name": "r²SCAN", "program": "our DFT code", "known_error": "On alloys and other crystals with few anions or none in our tests, it missed measured formation enthalpies by 0.05 eV per atom and volumes by 1.5% on average. Its competing phases and elements may have used any of our builds. Put on one zero, their energies agreed within 0.13 meV per atom in nine of ten, but about one magnetic run in fifty ended in another state."}, "notes": ["A learned potential took the relaxation's first steps, and DFT finished it. No distortion of lower symmetry was looked for, except any that an order of spins or orbitals brings, so the crystal may be unstable against one.", "The values with spin–orbit coupling rest on a further run, with no atom moved. All the others leave it out. In our tests on six compounds, our DFT code and VASP differed by 0.01 eV per atom on average in the coupling's effect on the formation energy.", "The hull is built from a list of measured and predicted phases of these elements, in the same method. Most of those were relaxed by a learned potential and then loosely by DFT, which in a few left the potential's cell as it was.", "In our tests the cohesive energies of 22 transition metals missed by 0.4 eV per atom on average, and a compound carries its elements' errors in proportion.", "The states at the Fermi level are averaged over about 0.1 eV.", "A label such as V1 counts that element's sites, in the structure's order.", "The formation energy is relative to bcc V, bcc W and antiferromagnetic bcc Cr.", "Our list of phases has no other structure of this formula, so none was compared.", "r²SCAN puts the magnetic metals Cr, Fe and Co too low in energy beside many of their compounds, so one that has been made can seem unstable, most of all where that element is among its competing phases. In our tests, the formation energies of CoSb, Co₂P, Zr₂Co, HfCo₂, FeGe, FeSi and Cr₃Si lay about 0.1 to 0.2 eV per atom above measured ones, but those of Pt's alloys with Cr or Fe (CrPt₃, FePt, FePt₃ and Fe₃Pt) lay about as far below."], "structure": {"cell": {"a": 4.306, "b": 12.922, "c": 6.102}, "sites": [["V", "2a", 0, 0, 0], ["V", "2d", 0, 0, 0.5], ["V", "4i", 0, 0.3329, 0], ["W", "4l", 0, 0.5, 0.2523], ["W", "8n", 0, 0.1677, 0.2534], ["Cr", "4j", 0, 0.3333, 0.5]], "relaxed_in": "r²SCAN", "before_relaxation": {"source": "a calculated one from the Alexandria database", "space_group": "Cmmm", "cell": {"a": 4.331, "b": 13.014, "c": 6.133}, "sites": [["V", "2a", 0, 0, 0], ["V", "2d", 0, 0, 0.5], ["V", "4i", 0, 0.3329, 0], ["W", "4l", 0, 0.5, 0.2522], ["W", "8n", 0, 0.1676, 0.2531], ["Cr", "4j", 0, 0.3333, 0.5]]}}, "values": {"formation_energy_eV_per_atom": -0.021, "energy_above_hull_meV_per_atom": 56, "cohesive_energy_eV_per_atom": 6.14, "band_gap_eV": 0.0, "states_at_fermi_level_per_eV_per_atom": 0.46, "unenhanced_sommerfeld_coefficient_mJ_per_K2_per_mol_of_atoms": 1.08, "density_g_per_cm3": 13.8, "volume_Å3_per_atom": 14.15, "magnetic_order": "none", "formation_energy_with_spin_orbit_eV_per_atom": -0.007, "band_gap_with_spin_orbit_eV": 0.0, "states_at_fermi_level_with_spin_orbit_per_eV_per_atom": 0.45, "dimensions_of_bonding": 3, "is_polar": false, "nearest_neighbours_Å": {"W–Cr": 2.62, "V–W": 2.63}, "neighbours": {"V1": "8 W (4 at 2.65 and 4 at 2.66 Å) and 6 V at 3.05 Å", "V2": "8 W (4 at 2.63 and 4 at 2.64 Å), 4 Cr at 3.05 Å and 2 V at 3.05 Å", "V3": "8 W (2 at 2.64 and 6 at 2.65 Å), 4 V (2 at 3.04 and 2 at 3.05 Å) and 2 Cr at 3.05 Å", "W1": "6 V (2 at 2.63 and 4 at 2.65 Å), 2 Cr at 2.63 Å and 6 W (1 at 3.02, 4 at 3.05 and 1 at 3.08 Å)", "W2": "3 Cr (1 at 2.62 and 2 at 2.63 Å), 5 V (2 at 2.64, 2 at 2.65 and 1 at 2.66 Å) and 6 W at 3.01 to 3.09 Å", "Cr": "8 W (2 at 2.62 and 6 at 2.63 Å), 2 Cr at 3.04 Å and 4 V at 3.05 Å"}, "lowest_mixture_of_other_formulas": [{"formula": "V4W5", "space_group": "C2/m", "share_of_atoms": 0.5, "formation_energy_eV_per_atom": -0.09, "structure_is_from": "OQMD"}, {"formula": "VW2", "space_group": "I4/mmm", "share_of_atoms": 0.333, "formation_energy_eV_per_atom": -0.096, "structure_is_from": "OQMD"}, {"formula": "Cr", "share_of_atoms": 0.167}], "energy_above_that_mixture_meV_per_atom": 56}, "notes_on_the_results": {"notes": ["No lower state came from starting with parallel or opposed spins."]}, "run_times": {"relaxation_and_ground_state": ["The learned potential PET-OMat, first guess at the structure, which DFT may not use (12 atoms): 7 s on 4 vCPUs (AMD EPYC).", "Our DFT code, r²SCAN single point, 7 runs (12 atoms): from 15 s (192 k-points, light settings) to 53 s (192 k-points, spin-polarised, light settings) on 4 vCPUs (Intel Xeon), summing to 4.3 min.", "Our DFT code, r²SCAN single point, 11 runs: from 19 s (12 atoms, 540 k-points) to 83 s (24 atoms, 80 k-points, spin-polarised, light settings) on 16 vCPUs (Intel Xeon), summing to 6.3 min.", "Our DFT code, r²SCAN relaxation, 2 runs (12 atoms, 4 steps): 11 s (216 k-points) and 18 s (540 k-points) on 16 vCPUs (Intel Xeon).", "Our DFT code, r²SCAN single point with band energies (12 atoms, 270 k-points, bands at 238 k-points): 19 s on 16 vCPUs (Intel Xeon).", "Our DFT code, r²SCAN single point with density of states (12 atoms, 144 k-points, 1,152-point k-mesh for the density of states): 18 s on 16 vCPUs (Intel Xeon).", "Our DFT code, r²SCAN+SOC single point with density of states (12 atoms, 144 k-points, 1,152-point k-mesh for the density of states): 89 s on 16 vCPUs (Intel Xeon).", "Together these used 2.7 vCPU-hours."]}}